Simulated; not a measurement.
{"formula": "Rb3Sn2I5Cl2", "space_group": "I4/mmm", "property": "relaxed structure and formation energy", "method": {"name": "r²SCAN+rVV10", "program": "our DFT code"}, "notes": ["A learned potential took the relaxation's first steps, and DFT finished it. No distortion of lower symmetry was looked for, except any that an order of spins or orbitals brings, so the crystal may be unstable against one.", "The values with spin–orbit coupling rest on a further run, with no atom moved. All the others leave it out. In our tests on six compounds, our DFT code and VASP differed by 0.01 eV per atom on average in the coupling's effect on the formation energy.", "The hull is built from a list of measured and predicted phases of these elements, in the same method. Most of those were relaxed by a learned potential and then loosely by DFT, which in a few left the potential's cell as it was.", "A label such as Rb1 counts that element's sites, in the structure's order.", "The formation energy is relative to bcc Rb, grey Sn, solid I₂ and Cl₂ molecules.", "Our list of phases has no other structure of this formula, so none was compared.", "With spin–orbit coupling a gap in r²SCAN+rVV10 is usually too narrow, so it needn't be nearer the real one than the gap without."], "caution": "Some of these results are doubtful; see the notes after them.", "structure": {"cell": {"a": 6.177, "c": 28.424}, "sites": [["Rb", "2a", 0, 0, 0], ["Rb", "4e", 0, 0, 0.1835], ["Sn", "4e", 0, 0, 0.3872], ["I", "2b", 0, 0, 0.5], ["I", "8g", 0, 0.5, 0.1068], ["Cl", "4e", 0, 0, 0.2941]], "relaxed_in": "r²SCAN+rVV10", "before_relaxation": {"source": "a calculated one from the Alexandria database", "space_group": "I4/mmm", "cell": {"a": 6.3, "c": 28.91}, "sites": [["Rb", "2a", 0, 0, 0], ["Rb", "4e", 0, 0, 0.1844], ["Sn", "4e", 0, 0, 0.3871], ["I", "2b", 0, 0, 0.5], ["I", "8g", 0, 0.5, 0.1079], ["Cl", "4e", 0, 0, 0.2946]]}}, "values": {"formation_energy_eV_per_atom": -1.241, "energy_above_hull_meV_per_atom": 98, "cohesive_energy_eV_per_atom": 2.85, "band_gap_eV": 0.81, "gap_is_direct": true, "least_direct_gap_eV": 0.81, "density_g_per_cm3": 3.67, "volume_Å3_per_atom": 45.19, "magnetic_order": "none", "formation_energy_with_spin_orbit_eV_per_atom": -1.228, "band_gap_with_spin_orbit_eV": 0.59, "least_direct_gap_with_spin_orbit_eV": 0.59, "dimensions_of_bonding": 3, "is_polar": false, "nearest_neighbours_Å": {"Sn–Cl": 2.65, "Sn–I": 3.09, "Rb–Cl": 3.14, "Rb–I": 3.78}, "neighbours": {"Rb1": "12 I (8 at 4.33 and 4 at 4.37 Å) [RbI₁₂ cuboctahedron]", "Rb2": "1 Cl at 3.14 Å and 4 I at 3.78 Å", "Sn": "1 Cl at 2.65 Å and 5 I (4 at 3.09 and 1 at 3.21 Å) [SnClI₅ octahedron, angles 87 to 93°]", "I1": "2 Sn at 3.21 Å (180° apart) and 4 Rb at 4.37 Å", "I2": "2 Sn at 3.09 Å (174° apart) and 4 Rb (2 at 3.78 and 2 at 4.33 Å)", "Cl": "1 Sn at 2.65 Å and 1 Rb at 3.14 Å"}, "lowest_mixture_of_other_formulas": [{"formula": "RbSnI3", "space_group": "Pnma", "share_of_atoms": 0.545, "formation_energy_eV_per_atom": -1.028, "structure_is_from": "the Materials Project"}, {"formula": "Rb3SnI2Cl3", "space_group": "Pnma", "share_of_atoms": 0.404, "formation_energy_eV_per_atom": -1.733, "structure_is_from": "OQMD"}, {"formula": "RbSn2Cl5", "space_group": "I4/mcm", "share_of_atoms": 0.051, "formation_energy_eV_per_atom": -1.53, "structure_is_by_analogy": true}], "energy_above_that_mixture_meV_per_atom": 98}, "notes_on_the_results": {"notes": ["Through its 5 I and 1 Cl, Sn shares corners with 5 Sn (Sn–I–Sn 174 to 180°). That count leaves out Rb.", "No moments survive from a start with parallel spins.", "The band gap is direct, at the zone-boundary point k = (0.5, 0.5, 0). Here k is in the reciprocal axes of the conventional cell.", "At its size, the gap in r²SCAN+rVV10 is typically 20 to 40% too narrow, by our tests, and can be under half the real one."], "on_the_method": {"known_error": "On compounds with a large volume per atom in our tests, it missed measured formation enthalpies by 0.06 eV per atom and volumes by 1.7% on average. Its competing phases and elements may have used any of our builds. Put on one zero, their energies agreed within 0.13 meV per atom in nine of ten, but about one magnetic run in fifty ended in another state."}}, "run_times": {"relaxation_and_ground_state": ["The learned potential PET-MAD, first guess at the structure, which DFT may not use (12 atoms): 10 s on 4 vCPUs (Intel Xeon).", "Our DFT code, r²SCAN+rVV10 single point, 2 runs (12 atoms, 25 k-points): 18 s and 36 s (spin-polarised) on 4 vCPUs (Intel Xeon).", "Our DFT code, r²SCAN+rVV10 relaxation (12 atoms, 25 k-points, 7 steps): 37 s on 4 vCPUs (Intel Xeon).", "Our DFT code, r²SCAN+rVV10 relaxation (12 atoms, 72 k-points, 3 steps): 9 s on 16 vCPUs (Intel Xeon).", "Our DFT code, r²SCAN+rVV10 single point with band energies, 2 runs (12 atoms, 72 k-points): 12 s (bands at 23 k-points) and 21 s (bands at 49 k-points) on 16 vCPUs (Intel Xeon).", "Our DFT code, r²SCAN+rVV10 single point with band energies, 2 runs (12 atoms, 72 k-points): 29 s (bands at 5 k-points) and 32 s (bands at 7 k-points) on 4 vCPUs (Intel Xeon).", "Our DFT code, r²SCAN+rVV10+SOC single point with band energies, 2 runs (12 atoms, 25 k-points): 9 s (bands at 5 k-points) and 47 s (with a search for the band edges over many further k-points) on 16 vCPUs.", "Together these used 37 vCPU-minutes."]}}